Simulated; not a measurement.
{"formula": "CsRbPaBr6", "space_group": "P-31c", "property": "refractive index and optical absorption", "method": {"name": "r²SCAN+rVV10 by independent particles, moved to HSE06's gap, without excitons, local fields, phonons or spin–orbit coupling", "program": "dft", "known_error": "We have no test on magnets, and in our tests on 54 other crystals with direct gaps over 1.2 eV, it missed the refractive index measured below the gap by 3% on average."}, "notes": ["Spin–orbit coupling, which is left out, splits a partly filled f shell, and may change the gap and this spectrum markedly.", "The onsets share the error of HSE06's gap. We have no test on such magnets, and in our tests on four magnetic dioxides of actinides HSE06 missed the measured gap by 0.3 eV on average.", "Coordinates of k are in the reciprocal axes of the conventional cell.", "The remaining notes are on the crystal's structure and ground state.", "Few compounds of Pa have been made, so a missing competing phase is likelier than usual.", "A partly filled 5f shell has several states in r²SCAN, and a calculation can end in one that is up to 0.1 eV per atom above the lowest, with another gap and another ranking of the magnetic orders.", "r²SCAN puts the filled 5f levels of protactinium too high and the empty ones too low, so the real gap may be much wider than r²SCAN's, as it was by 1.5 to 2 eV in our tests of three dioxides.", "With spin–orbit coupling a gap in r²SCAN+rVV10 is usually too narrow, so it needn't be nearer the real one than the gap without.", "r²SCAN+rVV10 can choose the wrong magnetic order, or give one to a crystal that really has none."], "caution": "Some of these results are doubtful; see the notes after them.", "structure": {"cell": {"a": 8.647, "c": 11.716}, "sites": [["Cs", "2c", "1/3", "2/3", 0.25], ["Rb", "2b", 0, 0, 0], ["Pa", "2d", "2/3", "1/3", 0.25], ["Br", "12i", 0.072, 0.3946, 0.6141]], "relaxed_in": "r²SCAN+rVV10", "starting_structure": "a calculated one from the Alexandria database"}, "values": {"refractive_index_at_long_wavelengths": 1.66, "electronic_permittivity": 2.75, "refractive_index_at_589_nm": 1.68, "refractive_index_at_589_nm_by_polarisation": {"across c": 1.69, "along c": 1.67}, "birefringence_at_long_wavelengths": 0.015, "birefringence_at_589_nm": 0.016, "abbe_number": 39, "onset_of_direct_absorption_at_1_per_μm_eV": 4.71, "onset_above_band_gap_eV": 1.33, "onset_of_direct_absorption_at_10_per_μm_eV": 4.86, "direct_absorption_at_589_nm_per_μm": 0, "efficiency_of_an_ideal_solar_cell_0.5_μm_thick_by_direct_absorption_percent": 0.0}, "ground_state": {"method": "r²SCAN+rVV10", "program": "dft", "energy_above_hull_meV_per_atom": 66, "magnetic_order": "ferromagnetic", "kind_of_order_is_decided_in_this_method": false}, "notes_on_the_results": {"notes": ["Every transition is moved up by 2.10 eV, which makes the least direct gap 3.38 eV, as in HSE06. That is also its band gap.", "The transition across r²SCAN+rVV10's least direct gap, at a point near k = (0.33, 0.33, 0.3), is forbidden or nearly so: its Kane energy 2|p|²/m is under 0.01 eV. The first transition at that point whose mean Kane energy is 1 eV or more lies 2.87 eV higher.", "Direct absorption that is under 1 per μm, but can still matter in a thick piece, begins at the least direct gap of 3.38 eV.", "The polarisations' onsets lie close together: their spread, from where one reaches 1 per μm to where all do, is 0.04 eV.", "Up to 10 eV, the mean ε₂, smoothed by 0.1 eV, has peaks of 0.34 at 4.8 eV, 1.3 at 6.4 eV and 4.8 at 8.1 eV.", "The shift exceeds the gap that it corrects, so the strength of the absorption near the edge is uncertain. Where that absorption is strong, the index is uncertain too, even at long wavelengths. In a magnet one shift for all transitions is crude, and those within an ion's own shell, which colour many such crystals, are missing. With Pa, spin–orbit coupling could lower the edge by anything from almost nothing to about 1.2 eV, and no value from this spectrum is corrected for that. If p, d or f levels of Pa form a band edge, spin–orbit coupling mixes them, which can brighten a weak or forbidden transition, though not one that parity forbids. r²SCAN+rVV10 misplaces the f levels of Pa, so the transitions from or to them are unreliable.", "The remaining notes are on the crystal's structure and ground state.", "The ground state's moments on protactinium are the spins alone, without the orbital moments that spin–orbit coupling brings. The real moments on protactinium, and their order, may be quite different, or they may vanish.", "The magnetic order is undecided, since the lowest states are too close to rank with confidence. The spins lie 7.7 Å or more apart and hardly couple, so they would be paramagnetic at all but the lowest temperatures."]}, "run_times": {"this_property": ["HSE06 single point with band energies (18 atoms, 12 k-points, bands at 3 k-points, spin-polarised): 8.8 min on 16 vCPUs (Intel Xeon).", "HSE06 single point with band energies (18 atoms, 12 k-points, bands at 3 k-points, spin-polarised): 4.0 min on 32 vCPUs (Intel Xeon).", "PBEsol+U single point, 2 runs (18 atoms, 3 k-points, spin-polarised): 15 to 23 s each on 4 vCPUs (Intel Xeon).", "PBEsol+U search for the lowest filling of the orbitals (18 atoms, 3 k-points, spin-polarised, light settings): 15 s on 4 vCPUs (Intel Xeon).", "r²SCAN+rVV10 single point with independent-particle optics, 2 runs (18 atoms, 81 k-points, spin-polarised): 95 s (1 k-point for the optics, 57 empty bands) and 17 min (149 empty bands, k·p interpolation between the k-points) on 16 vCPUs (Intel Xeon).", "Together these used 9.5 vCPU-hours."]}}